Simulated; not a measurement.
{"formula": "Sr2Au6SiAs", "space_group": "Pmmn", "property": "orbital make-up of the electronic states", "method": {"name": "r²SCAN, with Löwdin's projections of the states", "program": "our DFT code", "known_error": "In our tests on 61 crystals, our DFT code and VASP agreed within 0.05 eV on a centre and 1 point on a share nine times in ten, but another choice of orbitals often changes a share by 10 to 60% of itself, and typically moves a centre by 0.1 eV, or by 0.3 for an early metal's d and 0.7 for a metal's p."}, "notes": ["Our DFT code projects the states on free atoms' orbitals, made orthogonal by Löwdin's method, and our own script averages over energy, so counts and shares are approximate.", "A shell's centre is the mean energy of the middle 80% of its filled states, over all its element's atoms, and its marks are the means around their 10% and 90% points. Its count includes its share of the bonds, so a formally empty shell has one too.", "Energies are from the Fermi level, and states are counted down to −12 eV, or −17 for Si 3p, As 4s and As 4p. A shell may have gaps between its marks, so its centre is a mean and needn't be a level. Weight in a distant band can pull a mark far out, and the centre too.", "Densities of states are of both spins, and are converged to about 5%, except beside narrow peaks and in dips. Those at the Fermi level are averaged over about 0.1 eV, so beside a steep edge they take in its tail.", "The empty d shell of Sr is projected on for the shares, and not for the counts.", "The d shell of Sr is wide enough to take in part of the neighbours' states, so its weight at the Fermi level can be too high.", "These states are calculated without spin–orbit coupling, which would split Au 5d."], "caution": "Some of these results are doubtful; see the notes after them.", "values": {"filled_shells": {"Au 5d": {"electrons_per_atom": 9.7, "centre_eV": -4.87, "lower_mark_eV": -6.3, "upper_mark_eV": -3.4}, "Si 3p": {"electrons_per_atom": 3.3, "centre_eV": -4.2, "lower_mark_eV": -7.3, "upper_mark_eV": -1.0}, "As 4s": {"electrons_per_atom": 1.8, "centre_eV": -11.67, "lower_mark_eV": -12.5, "upper_mark_eV": -4.1}, "As 4p": {"electrons_per_atom": 4.0, "centre_eV": -3.96, "lower_mark_eV": -6.9, "upper_mark_eV": -1.1}}, "states_at_the_fermi_level_per_eV_per_atom": 0.38, "mean_states_per_eV_per_atom_in_ranges_from_the_fermi_level": {"−1.5 to 0 eV": 0.26, "−0.3 to 0 eV": 0.33, "0 to 0.3 eV": 0.37, "0 to 1.5 eV": 0.38}, "shares_at_the_fermi_level_percent": {"Sr 4d": 27, "Au 5d": 11, "Si 3p": 9, "As 4p": 8, "As 4s": 1, "the rest": 44}, "states_at_the_fermi_level_per_eV_per_atom_of_its_element": {"Sr 4d": 0.5, "Au 5d": 0.066, "Si 3p": 0.35, "As 4s": 0.046, "As 4p": 0.31}}, "structure": {"origin_choice": 2, "cell": {"a": 7.034, "b": 8.782, "c": 7.389}, "sites": [["Sr", "4e", 0.25, 0.0126, 0.2468], ["Au", "4e", 0.25, 0.5057, 0.7344], ["Au", "4f", 0.0553, 0.25, 0.9076], ["Au", "4f", 0.5561, 0.25, 0.4638], ["Si", "2a", 0.25, 0.25, 0.5981], ["As", "2b", 0.25, 0.75, 0.9242]], "relaxed_in": "r²SCAN", "starting_structure": "a calculated one from the Alexandria database"}, "ground_state": {"method": "r²SCAN", "program": "our DFT code", "energy_above_hull_meV_per_atom": 77, "magnetic_order": "none"}, "notes_on_the_results": {"notes": ["Within 1.5 eV of the Fermi level the density of states, per eV and atom and averaged over about 0.1 eV, is highest (0.44) at +1.25 eV. Within 1.5 eV of the Fermi level it is lowest (0.14) at −1.05 eV.", "The rest of the states lies in shells that aren't named, such as most elements' outer s, or in no orbital, as between the atoms. At the Fermi level it is so large that the named shells are a poor description. Most metals' empty p shells aren't projected on, so their neighbours' counts and shares take in part of that weight."]}, "run_times": {"this_property": ["Our DFT code, r²SCAN single point with density of states, 2 runs (20 atoms, 100 k-points, 720-point k-mesh for the density of states): 2.7 to 3.5 min each on 16 vCPUs (Intel Xeon).", "Of these, the runs added for the analysis of the shells (methods run: r²SCAN) used 55 vCPU-minutes.", "Of these, the runs added for the analysis of the Fermi level (methods run: r²SCAN) used 43 vCPU-minutes.", "A calculation may also rest on runs that weren't added for it."]}}